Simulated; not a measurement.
{"formula": "Fe15O16", "space_group": "C2/m", "property": "effective masses", "method": {"name": "r²SCAN+U without spin–orbit coupling or phonons, as the bare bands' conductivity masses, averaged over each edge's carriers at 300 K", "program": "The DFT code and BoltzTraP2 26.3.1"}, "notes": ["A carrier's mass is the harmonic mean over directions.", "The distance to the next band is the least at one k-point, among the states within 0.1 eV of the edge.", "A density-of-states mass is that of one band with both spins which would hold as many carriers.", "The moments are held in their order, which a real crystal may have lost at 300 K. Another order, even of nearly the same energy, can halve or double a heavy mass.", "Values are capped at 50 mₑ. A heavier mass is only rough, and the interpolation's noise can make it far too light.", "These masses can depend strongly on the U, and with the same U two codes differed by a quarter in one of our tests. Real carriers in such a crystal may hop as small polarons, which are left out.", "Coordinates of k are in the reciprocal axes of the conventional cell.", "The remaining notes are on the crystal's structure and ground state.", "In our tests on oxides, the gap in r²SCAN with a U missed measured ones by 0.5 eV on average, and was about as often too wide as too narrow.", "r²SCAN+U can choose the wrong magnetic order, or give one to a crystal that really has none.", "With a U, an order of the d orbitals can distort a crystal far more than it really does."], "caution": "Some of these results are doubtful; see the notes after them.", "structure": {"cell": {"a": 10.532, "b": 6.138, "c": 10.669, "beta": 107.6}, "sites": [["Fe", "2a", 0, 0, 0], ["Fe", "2b", 0, 0.5, 0], ["Fe", "2c", 0, 0, 0.5], ["Fe", "4e", 0.25, 0.25, 0], ["Fe", "4i", 0.246, 0, 0.7447], ["Fe", "4i", 0.2495, 0, 0.2338], ["Fe", "4i", 0.3173, 0, 0.467], ["Fe", "8j", 0.0026, 0.249, 0.2557], ["O", "4i", 0.1157, 0, 0.8568], ["O", "4i", 0.1257, 0, 0.3806], ["O", "4i", 0.3801, 0, 0.12], ["O", "4i", 0.3845, 0, 0.6513], ["O", "8j", 0.1299, 0.2392, 0.1189], ["O", "8j", 0.1322, 0.2614, 0.6268]], "relaxed_in": "r²SCAN+U (U = 2.5 eV on Fe)", "starting_structure": "a calculated one from the Materials Project"}, "values": {"electron_mass_mₑ": 9.9, "electron_masses_by_direction_mₑ": {"along b": 7.2, "at 5° from a": 10, "at 5° from the normal to the ab plane": 16}, "electron_density_of_states_mass_mₑ": 5.7, "effective_density_of_conduction_states_at_300_K_per_cm3": 3.4e+20, "conduction_bottom_at": "near k = (0.63, 0, 0.06)", "distance_to_the_next_conduction_band_of_its_spin_eV": 0.01, "distance_to_the_conduction_bottom_of_the_other_spin_eV": 0.25, "hole_mass_mₑ": 14, "hole_masses_by_direction_mₑ": {"along [101]": 5.1, "along b": "over 50", "along [10−1]": "over 50"}, "hole_density_of_states_mass_mₑ": 13, "effective_density_of_valence_states_at_300_K_per_cm3": 1.2e+21, "valence_top_at": "near k = (0, 0.45, 0)", "distance_to_the_next_valence_band_of_its_spin_eV": 0.09, "distance_to_the_valence_top_of_the_other_spin_eV": 0.1}, "ground_state": {"method": "r²SCAN+U", "program": "dft", "energy_above_hull_meV_per_atom": 57, "magnetic_order": "ferrimagnetic"}, "notes_on_the_results": {"notes": ["Holes, whose edge lies at a point near k = (0, 0.45, 0): 5.14 mₑ along [101], 65 along b and 670 along [10−1], with a harmonic mean of 14.2. Their density-of-states mass, that of one band with both spins which would hold as many carriers as all their valleys do, is 12.9 mₑ. At the edge's own wavevector, the next band of its spin lies 0.23 eV lower. Among the states within 0.1 eV of the edge, that vertical distance falls to about 0.09 eV. The other spin's edge lies about 0.10 eV lower.", "The remaining notes are on the crystal's structure and ground state.", "The crystal's relaxation began in space group R-3m with 31 atoms in the primitive cell, and didn't keep that symmetry.", "The lowest calculated mixture of competing phases rests on the fitted energy of Fe, with which that metal's compounds are usually off by 0.1 eV for each of its atoms, and seldom by over 0.3. Alloys and other metal-rich compounds of Fe are left out in r²SCAN+U, and one of them might lower the mixture."], "on_the_method": {"known_error": "We have no test on magnets or on bands as narrow as its electrons' and holes', whose masses depend strongly on the functional and the U, and whose real carriers often hop as small polarons."}}, "run_times": {"this_property": ["r²SCAN+U single point with band energies, 8 runs (31 atoms, 108 k-points, spin-polarised): from 33 s (bands at 2 k-points) to 2.3 min (bands at 160 k-points) on 16 vCPUs (AMD EPYC), summing to 12 min.", "BoltzTraP2, band interpolation and Boltzmann transport (31 atoms, 17 bands, 338 irreducible k-points): 7 s on 4 vCPUs (AMD EPYC).", "Together these used 3.2 vCPU-hours."]}}